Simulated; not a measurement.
{"formula": "NaLuS2", "space_group": "R-3m", "property": "the gap and the moments in HISS, a hybrid with two range separations", "method": {"name": "a middle-range hybrid, starting from the crystal as relaxed in r²SCAN", "program": "dft", "run_in": "HISS", "in_general": "HISS has exact exchange only at middle range (Lucero et al., 2012). Spin–orbit coupling and zero-point motion are left out. Allowing for those, in our tests it usually beat HSE06 in main-group semiconductors above 1.5 eV (tetrahedral ones mostly within 0.3), copper and silver halides, and wide-gap ionic crystals, though there it stays too narrow. Narrower gaps were too wide, and transition-metal oxides' by up to 3 eV. The DFT code gives the levels and the moments, and our own scripts find the band edges among them.", "caveats": ["The authors of HISS fitted its three parameters partly to the band gaps of a small set of solids, and this crystal may have been among them."]}, "notes": ["The DFT code calculated the crystal as relaxed in r²SCAN, with no atom moved, in HISS, which has exact exchange only at middle range, on PBE: at most 36%, where two electrons are 0.8 Å apart, and none where they meet or are far apart."], "values": {"band_gap_by_HISS_in_eV": 3.73, "excess_of_the_least_direct_gap_over_the_band_gap_by_HISS_in_eV": 1.12}, "structure": {"cell": {"a": 3.886, "c": 19.825}, "sites": [["Na", "3a", 0, 0, 0], ["Lu", "3b", 0, 0, 0.5], ["S", "6c", 0, 0, 0.2414]], "relaxed_in": "r²SCAN", "starting_structure": "a measured one from the Crystallography Open Database"}, "notes_on_the_results": {"notes": ["Band gap (HISS): 3.73 eV, indirect, from Γ to the zone-boundary point k = (0, 0.5, 1). The least direct gap is 4.85 eV, at the zone-boundary point k = (0, 0.5, 1). r²SCAN's own gap is 2.68 eV, and its least direct gap is 3.67 eV. Here k is in the reciprocal axes of the conventional cell."]}, "run_times": {"this_calculation": ["HISS single point with band energies (4 atoms, 108 k-points, bands at 2 k-points): 10 s on 16 vCPUs (AMD EPYC)."]}}